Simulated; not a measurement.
{"formula": "Ca2Ta2O7", "space_group": "Cmcm", "property": "phonon spectrum", "method": {"name": "harmonic phonons by finite displacements in r²SCAN", "program": "Our DFT code for the forces and phonopy 4.13 for the interpolation, with our own scripts for the force constants and sums", "known_error": "In our tests of r²SCAN, 11 of 136 crystals with a measured structure had an imaginary mode, and in 7 crystals whose lowest mode was at 20i to 73i cm⁻¹, VASP's lay within 9 cm⁻¹ of it."}, "notes": ["The force constants are from frozen waves at 6 distinct wavevectors, on a superlattice that is at least 7 Å across.", "The LO–TO splitting is from Born charges and ε∞ found by perturbation theory in our DFT code with r²SCAN.", "The optical frequencies at Γ are without the shift of the longitudinal modes.", "The zone's boundary is listed only where a wave doubles the cell.", "The dispersion's lines are in the reciprocal axes of the conventional cell, and run from Γ up to the wave that doubles the primitive cell. A point with * is interpolated, which is least sure for the lowest branches, and can make a real mode imaginary. At ζ = 0 the longitudinal modes have their shift for that direction. On a superlattice under 10 Å across, a low mode with * can be off by half or more, as one was in our test of HfVGe.", "A negative frequency is an imaginary one.", "Wavevectors q are in the reciprocal axes of the conventional cell. After ≡ comes the shortest equivalent one.", "The values leave out spin–orbit coupling.", "The remaining notes are on the crystal's structure and ground state.", "In a wide-gap oxide of Ti, V, Nb, Ta, Mo or W, the gap in r²SCAN is typically 0 to 15% below the measured edge of absorption, by our tests."], "caution": "Some of these results are doubtful; see the notes after them.", "values": {"has_imaginary_modes": true, "most_imaginary_frequency_cm-1": -182, "most_imaginary_at": "q = (1/2, 1/2, 0)", "highest_frequency_cm-1": 972, "optical_frequencies_at_gamma_cm-1": [-151, -90, 33, 52, 58, 67, 73, 81, 84, 109, 114, 118, 123, 128, 131, 133, 154, 176, 177, 184, 194, 199, 200, 206, 212, 217, 222, 232, 234, 235, 244, 255, 260, 261, 297, 301, 305, 306, 315, 315, 320, 334, 358, 364, 366, 435, 446, 446, 464, 585, 602, 602, 628, 637, 648, 656, 667, 684, 697, 815, 833, 894, 909], "highest_longitudinal_frequency_at_gamma_cm-1": 913, "frequencies_at_zone_boundary_cm-1": {"q = (1/2, 1/2, 0)": [-182, -150, -142, -70, 65, 75, 88, 96, 96, 104, 106, 107, 108, 119, 130, 131, 142, 163, 166, 173, 178, 185, 190, 199, 202, 210, 211, 220, 225, 231, 246, 257, 262, 263, 271, 283, 286, 293, 318, 327, 358, 378, 378, 397, 402, 434, 439, 440, 441, 451, 454, 463, 590, 596, 607, 625, 679, 680, 682, 688, 704, 705, 916, 916, 956, 972], "q = (1/2, 1/2, 1/2)": [-159, -159, 41, 41, 67, 67, 74, 74, 97, 97, 110, 110, 114, 114, 134, 134, 143, 143, 179, 179, 184, 184, 214, 214, 224, 224, 229, 229, 236, 236, 251, 251, 288, 288, 308, 308, 325, 325, 330, 330, 378, 378, 388, 388, 398, 398, 414, 414, 430, 430, 462, 462, 569, 569, 654, 654, 672, 672, 682, 682, 714, 714, 920, 920, 956, 956], "q = (1, 0, 0) ≡ (0, 1, 0)": [-151, -88, 26, 30, 34, 42, 48, 56, 59, 79, 81, 89, 97, 104, 111, 123, 129, 130, 137, 162, 177, 184, 184, 184, 199, 200, 211, 211, 230, 232, 233, 236, 238, 244, 249, 263, 282, 282, 294, 313, 318, 319, 324, 335, 351, 366, 366, 410, 440, 442, 462, 479, 589, 602, 603, 617, 646, 648, 667, 683, 697, 812, 822, 833, 894, 913], "q = (0, 0, 1/2)": [61, 61, 70, 70, 81, 81, 87, 87, 92, 92, 96, 96, 126, 126, 141, 141, 142, 142, 159, 159, 179, 179, 194, 194, 199, 199, 213, 213, 236, 236, 245, 245, 270, 270, 278, 278, 282, 282, 302, 302, 306, 306, 329, 329, 346, 346, 390, 390, 396, 396, 446, 446, 592, 592, 603, 603, 656, 656, 660, 660, 757, 757, 863, 863, 876, 876], "q = (1, 0, 1/2) ≡ (0, 1, 1/2)": [62, 62, 73, 73, 81, 81, 84, 84, 95, 95, 96, 96, 128, 128, 142, 142, 145, 145, 159, 159, 175, 175, 185, 185, 199, 199, 228, 228, 230, 230, 241, 241, 273, 273, 280, 280, 285, 285, 295, 295, 307, 307, 331, 331, 346, 346, 389, 389, 398, 398, 444, 444, 596, 596, 603, 603, 655, 655, 656, 656, 757, 757, 863, 863, 876, 876]}, "dispersion_cm-1": {"(ζ, 0, 0)": {"ζ = 0": [-151, -90, 0, 0, 0, 33, 58, 67, 72, 81, 84, 109, 114, 116, 118, 123, 129, 131, 133, 154, 176, 177, 184, 194, 199, 206, 212, 217, 222, 232, 234, 235, 244, 250, 255, 261, 297, 301, 305, 306, 308, 315, 320, 334, 358, 364, 366, 420, 435, 446, 446, 464, 585, 602, 625, 628, 637, 648, 656, 684, 697, 815, 833, 864, 894, 909], "ζ = 1/2*": [-182, -150, -142, -70, 59, 83, 88, 95, 96, 104, 105, 105, 107, 119, 130, 131, 141, 166, 168, 171, 174, 187, 190, 199, 207, 208, 210, 217, 226, 232, 246, 257, 261, 263, 271, 281, 290, 292, 318, 327, 358, 378, 378, 397, 402, 436, 436, 439, 443, 450, 454, 463, 590, 596, 607, 625, 679, 680, 682, 688, 704, 705, 916, 916, 956, 972], "ζ = 1": [-151, -88, 26, 30, 34, 42, 48, 56, 59, 79, 81, 89, 97, 104, 111, 123, 129, 130, 137, 162, 177, 184, 184, 184, 199, 200, 211, 211, 230, 232, 233, 236, 238, 244, 249, 263, 282, 282, 294, 313, 318, 319, 324, 335, 351, 366, 366, 410, 440, 442, 462, 479, 589, 602, 603, 617, 646, 648, 667, 683, 697, 812, 822, 833, 894, 913]}, "(0, ζ, 0)": {"ζ = 0": [-151, -90, 0, 0, 0, 33, 52, 58, 67, 73, 81, 84, 109, 114, 123, 128, 129, 131, 133, 155, 176, 177, 184, 194, 199, 200, 206, 217, 222, 226, 234, 235, 244, 249, 255, 260, 261, 301, 305, 306, 315, 315, 320, 334, 358, 361, 366, 412, 435, 446, 462, 479, 585, 602, 602, 628, 637, 648, 667, 684, 697, 815, 817, 835, 894, 913], "ζ = 1/2*": [-151, -89, 15, 20, 32, 36, 49, 57, 57, 75, 83, 88, 102, 113, 114, 125, 128, 130, 136, 159, 177, 178, 184, 190, 199, 200, 208, 214, 227, 228, 233, 235, 244, 245, 249, 262, 273, 290, 301, 314, 314, 317, 322, 335, 354, 364, 366, 411, 437, 445, 462, 479, 587, 602, 603, 622, 643, 648, 667, 684, 697, 813, 820, 834, 894, 913], "ζ = 1": [-151, -88, 26, 30, 34, 42, 48, 56, 59, 79, 81, 89, 97, 104, 111, 123, 129, 130, 137, 162, 177, 184, 184, 184, 199, 200, 211, 211, 230, 232, 233, 236, 238, 244, 249, 263, 282, 282, 294, 313, 318, 319, 324, 335, 351, 366, 366, 410, 440, 442, 462, 479, 589, 602, 603, 617, 646, 648, 667, 683, 697, 812, 822, 833, 894, 913]}, "(0, 0, ζ)": {"ζ = 0": [-149, 0, 0, 0, 33, 52, 58, 64, 73, 81, 84, 109, 114, 118, 123, 128, 131, 133, 149, 154, 176, 177, 184, 194, 200, 200, 206, 212, 217, 226, 232, 234, 244, 255, 260, 261, 297, 297, 301, 306, 315, 315, 320, 334, 358, 364, 366, 369, 435, 446, 446, 464, 602, 602, 628, 632, 648, 656, 667, 679, 697, 815, 821, 833, 894, 909], "ζ = 1/4*": [-97, 41, 46, 59, 70, 71, 75, 79, 81, 86, 89, 108, 110, 124, 125, 129, 143, 149, 165, 166, 167, 180, 182, 193, 200, 204, 215, 219, 229, 232, 232, 240, 244, 253, 274, 274, 279, 281, 288, 305, 314, 324, 335, 338, 352, 356, 362, 376, 422, 425, 441, 456, 603, 603, 605, 610, 650, 664, 666, 672, 710, 793, 846, 848, 884, 900], "ζ = 1/2": [61, 61, 70, 70, 81, 81, 87, 87, 92, 92, 96, 96, 126, 126, 141, 141, 142, 142, 159, 159, 179, 179, 194, 194, 199, 199, 213, 213, 236, 236, 245, 245, 270, 270, 278, 278, 282, 282, 302, 302, 306, 306, 329, 329, 346, 346, 390, 390, 396, 396, 446, 446, 592, 592, 603, 603, 656, 656, 660, 660, 757, 757, 863, 863, 876, 876]}}, "density_of_states": {"bin_width_cm-1": 50, "percent_of_modes": [1, 10, 12, 10, 12, 10, 6, 6, 6, 2, 0, 2, 4, 7, 2, 1, 0, 2, 3, 1], "percent_imaginary": 3.3}, "mean_frequency_cm-1": null, "zero_point_energy_meV_per_atom": null, "vibrational_entropy_J_per_K_mol_atoms": null, "isochoric_heat_capacity_J_per_K_mol_atoms": null}, "structure": {"cell": {"a": 3.892, "b": 27.05, "c": 5.585}, "sites": [["Ca", "4c", 0, 0.2808, 0.25], ["Ca", "4c", 0, 0.5566, 0.25], ["Ta", "4c", 0, 0.1603, 0.25], ["Ta", "4c", 0, 0.9457, 0.25], ["O", "4a", 0, 0, 0], ["O", "4c", 0, 0.454, 0.25], ["O", "4c", 0, 0.6485, 0.25], ["O", "8f", 0, 0.099, 0.0142], ["O", "8f", 0, 0.2079, 0.0048]], "relaxed_in": "r²SCAN", "starting_structure": "a guess, made by putting other elements into another crystal's structure, and relaxing or resizing it with learned potentials"}, "ground_state": {"method": "r²SCAN", "program": "our DFT code", "energy_above_hull_meV_per_atom": 36, "magnetic_order": "none"}, "notes_on_the_results": {"notes": ["There are imaginary modes at 4 of the 6 wavevectors that were calculated. The lowest calculated mode is 182i cm⁻¹ at q = (1/2, 1/2, 0). It has 100% of its kinetic energy on O. O moves furthest. So the crystal would distort at 0 K, unless zero-point motion prevents it. Heat can make such a structure stable, which harmonic phonons can't show.", "The sums over the modes don't count as values, since they need every mode to be real. With every imaginary mode, which is 3.3% of all, taken as a real one of the same size, the sums over the zone give a mean frequency of 332 cm⁻¹, a zero-point energy of 61.8 meV per atom, and at 298 K an entropy of 23.1 and a heat capacity of 19.6 J/(K·mol of atoms). The lowest gap in the spectrum runs from 479 to 565 cm⁻¹.", "The remaining notes are on the crystal's structure and ground state.", "The crystal lies 36 meV per atom above another structure of this formula, one built by analogy with a form of Ca₂Nb₂O₇, in space group P2_1.", "Another structure of this formula, a measured one (COD 1001177) in space group Fd-3m, lies 21 meV per atom below the crystal."]}, "run_times": {"this_property": ["Our DFT code, r²SCAN single point (22 atoms, 120 k-points): 38 s on 4 vCPUs (Intel Xeon).", "Our DFT code, r²SCAN single point, 97 runs: from 10 s (22 atoms, 120 k-points) to 92 s (44 atoms, 60 k-points) on 16 vCPUs, summing to 56 min.", "Our DFT code, r²SCAN DFPT permittivity and Born charges with their ground state (22 atoms, 40 k-points, further k-points of its own for the field's response): 35 s on 16 vCPUs (Intel Xeon).", "phonopy, phonon spectrum and thermal properties from given force constants (22 atoms): 6 s on 4 vCPUs (AMD EPYC).", "phonopy, phonon density of states from given force constants (22 atoms): 3 s on 4 vCPUs (AMD EPYC).", "phonopy, phonon dispersion from given force constants (22 atoms): 2 s on 4 vCPUs (AMD EPYC).", "Together these used 15 vCPU-hours."]}}